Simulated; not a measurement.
{"formula": "Cs4Sb2O5", "space_group": "Cm", "property": "Seebeck coefficient against doping and temperature", "of": {"carriers": "electrons"}, "method": {"name": "Boltzmann equation at a constant relaxation time, on HSE06's bands with spin–orbit coupling, as our own script fitted them to its levels and r²SCAN's", "program": "The DFT code and BoltzTraP2 26.3.1", "known_error": "In our only tests with gaps over 1 eV in r²SCAN, on three oxides and TiCoSb, whose gaps reach 2.2 eV, it fell short of all 14 measured coefficients, typically by a third. Our checks add no k-points between the lines that a note describes, so a value can occasionally be off by several times what they show, above all where many bands cross near an edge, as in a supercell."}, "notes": ["Each mass is that of one parabolic band with as many electrons and the same conductivity or Seebeck coefficient.", "The values without an axis are for grains of all orientations side by side. In so low a symmetry the axes are the conductivity's principal ones, which are found anew at each doping and temperature.", "While one sign of carrier conducts, the coefficient depends on how the relaxation time changes with energy, and not on its length. The second set of values has scattering in proportion to the density of states, which in doped crystals missed measurements by more, nearly always falling short, and sometimes had the wrong sign.", "Doping only moves the Fermi level in the static crystal's bands, which is crude at 10²¹ per cm³. Phonon drag and polarons are left out, and whether the crystal can be so doped or so heated isn't calculated.", "The remaining notes are on the crystal's structure and ground state.", "A real form can lie above another if it is made at high pressure or temperature. DFT can also misrank two forms, as r²SCAN puts rutile above anatase, and hcp Co above bcc.", "The gap in r²SCAN+rVV10 is typically 20 to 30% too narrow, by our tests."], "caution": "Some of these results are doubtful; see the notes after them.", "structure": {"cell": {"a": 10.508, "b": 6.895, "c": 8.115, "beta": 99.52}, "sites": [["Cs", "2a", 0, 0, 0], ["Cs", "2a", 0.0089, 0, 0.5127], ["Cs", "2a", 0.3316, 0, 0.3497], ["Cs", "2a", 0.6623, 0, 0.6506], ["Sb", "2a", 0.3585, 0, 0.8399], ["Sb", "2a", 0.6562, 0, 0.1825], ["O", "2a", 0.5419, 0, 0.9602], ["O", "4b", 0.0861, 0.2854, 0.287], ["O", "4b", 0.378, 0.2131, 0.6957]], "relaxed_in": "r²SCAN+rVV10", "starting_structure": "a calculated one from the Materials Project"}, "values": {"net_doping_per_cm3": [1e+18, 1e+19, 1e+20, 1e+21], "seebeck_coefficient_microvolt_per_K": {"300 K": [-586, -390, -213, -90], "600 K": [-710, -512, -318, -144], "900 K": [-759, -561, -364, -174]}, "seebeck_coefficient_with_scattering_by_density_of_states_microvolt_per_K": {"300 K": [-492, -296, -116, -49], "600 K": [-618, -421, -232, -104], "900 K": [-697, -499, -305, -144]}, "seebeck_coefficient_by_axis_microvolt_per_K": {"best conducting": {"300 K": [-576, -380, -202, -94], "600 K": [-709, -512, -319, -153], "900 K": [-765, -567, -370, -182]}, "second": {"300 K": [-613, -417, -236, -75], "600 K": [-704, -506, -309, -117], "900 K": [-740, -541, -343, -147]}, "third": {"300 K": [-606, -410, -238, -99], "600 K": [-721, -523, -328, -138], "900 K": [-757, -559, -361, -163]}}, "conductivity_over_relaxation_time_1e18_per_ohm_m_s": {"300 K": [0.023, 0.23, 2.2, 16], "600 K": [0.018, 0.18, 1.8, 15], "900 K": [0.016, 0.16, 1.5, 14]}, "conductivity_over_relaxation_time_by_axis_1e18_per_ohm_m_s": {"best conducting": {"300 K": [0.049, 0.49, 4.5, 31], "600 K": [0.036, 0.36, 3.5, 31], "900 K": [0.032, 0.32, 3.2, 30]}, "second": {"300 K": [0.013, 0.13, 1.3, 12], "600 K": [0.011, 0.11, 1.1, 9.4], "900 K": [0.0092, 0.092, 0.91, 7.9]}, "third": {"300 K": [0.0068, 0.068, 0.66, 6.6], "600 K": [0.0062, 0.062, 0.62, 5.8], "900 K": [0.0055, 0.055, 0.55, 5.1]}}, "fermi_level_above_the_conduction_band_bottom_eV": {"300 K": [-0.1, -0.04, 0.02, 0.13], "600 K": [-0.29, -0.17, -0.04, 0.11], "900 K": [-0.49, -0.31, -0.13, 0.08]}, "conductivity_mass_in_electron_masses": {"300 K": [1.2, 1.2, 1.3, 1.7], "600 K": [1.6, 1.6, 1.6, 1.8], "900 K": [1.8, 1.8, 1.8, 2.0]}, "seebeck_mass_in_electron_masses": {"300 K": [2.1, 2.1, 2.3, 3.2], "600 K": [2.7, 2.7, 2.7, 2.9], "900 K": [2.6, 2.6, 2.6, 2.5]}, "highest_power_factor_over_relaxation_time_1e10_W_per_m_K2_s": {"300 K": 14, "600 K": 32, "900 K": 43}, "doping_at_that_power_factor_per_cm3": {"300 K": 7e+20, "600 K": 8e+20, "900 K": 1e+21}, "seebeck_coefficient_at_that_power_factor_microvolt_per_K": {"300 K": -110, "600 K": -157, "900 K": -174}, "gap_of_these_bands_eV": 3.79}, "ground_state": {"method": "r²SCAN+rVV10", "program": "dft", "energy_above_hull_meV_per_atom": 11, "magnetic_order": "none"}, "notes_on_the_results": {"notes": ["The bands are r²SCAN's, corrected by a fit to HSE06's own levels at 40 k-points. Near the edges the fit misses a point that is left out of it by about 2 meV, on average.", "The bands have a gap of 3.79 eV, against a gap of 3.11 eV in r²SCAN with spin–orbit coupling.", "Within 0.3 eV of their bottom, the conduction bands have minima at Γ (one valley), at the zone-boundary point k = (1, 0, 0) (one valley, in one spin–orbit branch, 0.15 eV higher) and at a point near k = (0.11, 0, −0.31) (2 valleys, 0.26 eV higher). Here k is in the reciprocal axes of the conventional cell. Valleys with a barrier of under 15 meV between them count as one. Where the coupling parts the spins, a valley that is named for a point may lie beside it. Where two bands cross, the interpolation can make the crossing look like a valley.", "The sums count the calculated bands' states within 1.2 eV of the band edges, with BoltzTraP2's limit on the Fermi function's argument (fd._FD_XMAX) set to 60. For the second set, our script finds the mean squared velocity at each energy in bins of 0.005 meV, on up to eight randomly shifted k-meshes.", "BoltzTraP2 interpolated the bands from 888 k-points that symmetry leaves distinct, and misses further points near the edges by about 1 meV. The crystal's lattice planes lie up to 8.0 Å apart, so each k-point near a band edge was put on a line of 12 across the zone, at right angles to those planes. As a check, the sums were repeated with lines of half as many, and with a Fourier series that is smoother from one line to the next, each time with other random shifts. That changes the given tables of Seebeck coefficients and conductivities by 2% or less, with a coefficient's size taken as at least 86 μV/K and at most 500.", "The highest power factor is sought among the dopings of 10¹⁷ to 10²¹ per cm³ that give the coefficient the carriers' own sign, and leave the Fermi level within 0.5 eV of the gap. At 900 K it is still rising at one of those limits.", "The remaining notes are on the crystal's structure and ground state.", "The crystal lies 11 meV per atom above another structure of this formula, one built by analogy with a form of Rb₄Sb₂O₅, in space group Pnma."]}, "run_times": {"this_property": ["r²SCAN single point, 2 runs (11 atoms): 10 s (36 k-points) and 24 s (144 k-points) on 4 vCPUs (AMD EPYC).", "r²SCAN single point with band energies (11 atoms, 36 k-points, bands at 77 k-points): 11 s on 16 vCPUs (AMD EPYC).", "r²SCAN single point with band energies (11 atoms, 36 k-points, bands at 5 k-points): 10 s on 4 vCPUs (AMD EPYC).", "r²SCAN+SOC single point with band energies, 7 runs (11 atoms, 36 k-points): from 13 s (bands at 7 k-points) to 48 s (bands at 103 k-points) on 16 vCPUs (AMD EPYC), summing to 3.3 min.", "Gaussian-process model of a hybrid's correction to the bands, 3 runs: 2 s each on 4 vCPUs (AMD EPYC), summing to 6 s.", "HSE06+SOC single point with band energies, 2 runs (11 atoms, 16 k-points, light settings): 2.1 min (bands at 15 k-points) and 3.5 min (bands at 18 k-points) on 16 vCPUs (AMD EPYC).", "r²SCAN+SOC single point with band energies, 5 runs (11 atoms, 36 k-points): from 67 s (bands at 120 k-points) to 1.9 min (bands at 121 k-points) on 16 vCPUs (Intel Xeon), summing to 7.0 min.", "BoltzTraP2, band interpolation and Boltzmann transport, 3 runs (11 atoms, 16 bands): from 21 s (606 irreducible k-points) to 34 s (888 irreducible k-points) on 4 vCPUs (AMD EPYC), summing to 84 s.", "BoltzTraP2, band interpolation and search for valleys (11 atoms, 16 bands, 291 irreducible k-points): 6 s on 4 vCPUs (AMD EPYC).", "Together these used 4.4 vCPU-hours."]}}